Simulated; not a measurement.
{"formula": "Fe2Se3S", "space_group": "Pm", "property": "orbital make-up of the electronic states", "method": {"name": "r²SCAN, with Löwdin's projections of the states", "program": "our DFT code", "known_error": "In our tests on 61 crystals, our DFT code and VASP agreed within 0.05 eV on a centre and 1 point on a share nine times in ten, but another choice of orbitals often changes a share by 10 to 60% of itself, and typically moves a centre by 0.1 eV, or by 0.3 for an early metal's d and 0.7 for a metal's p."}, "notes": ["Our DFT code projects the states on free atoms' orbitals, made orthogonal by Löwdin's method, and our own script averages over energy, so counts and shares are approximate.", "A shell's centre is the mean energy of the middle 80% of its filled states, over all its element's atoms, and its marks are the means around their 10% and 90% points. Its count includes its share of the bonds, so a formally empty shell has one too.", "Energies are from the valence-band top, and states are counted down to −12 eV, or −17 for Se 4p and S 3p. A shell may have gaps between its marks, so its centre is a mean and needn't be a level. Weight in a distant band can pull a mark far out, and the centre too.", "The shares of the highest filled and the lowest empty state are means over any states that are degenerate with them. Those within 0.3 eV can differ, since a flatter band nearby can outweigh that state.", "The rest of the states lies in shells that aren't named, such as most elements' outer s, or in no orbital, as between the atoms. Most metals' empty p shells aren't projected on, so their neighbours' counts and shares take in part of that weight.", "These states are calculated without spin–orbit coupling, which would split Se 4p."], "values": {"filled_shells": {"Fe 3d": {"electrons_per_atom": 6.9, "centre_eV": -1.45, "lower_mark_eV": -4.1, "upper_mark_eV": -0.5}, "Se 4p": {"electrons_per_atom": 4.2, "centre_eV": -4.3, "lower_mark_eV": -7.2, "upper_mark_eV": -1.7}, "S 3p": {"electrons_per_atom": 4.4, "centre_eV": -4.44, "lower_mark_eV": -6.8, "upper_mark_eV": -2.0}}, "shares_within_0.3_eV_of_the_valence_band_top_percent": {"Fe 3d": 69, "Se 4p": 22, "S 3p": 5, "the rest": 4}, "shares_within_0.3_eV_of_the_conduction_band_bottom_percent": {"Fe 3d": 63, "Se 4p": 16, "S 3p": 10, "the rest": 10}, "shares_of_the_highest_filled_state_percent": {"Fe 3d": 45, "Se 4p": 44, "S 3p": 8, "the rest": 4}, "shares_of_the_lowest_empty_state_percent": {"Fe 3d": 82, "Se 4p": 5, "S 3p": 3, "the rest": 10}}, "structure": {"cell": {"a": 4.704, "b": 3.534, "c": 5.674, "beta": 91.01}, "sites": [["Fe", "1a", 0, 0, 0], ["Fe", "1b", 0.4848, 0.5, 0.4875], ["Se", "1a", 0.2013, 0, 0.6242], ["Se", "1a", 0.7759, 0, 0.3632], ["Se", "1b", 0.6998, 0.5, 0.869], ["S", "1b", 0.2789, 0.5, 0.1254]], "relaxed_in": "r²SCAN", "starting_structure": "a calculated one from the Open Quantum Materials Database"}, "ground_state": {"method": "r²SCAN", "program": "our DFT code", "energy_above_hull_meV_per_atom": 38, "magnetic_order": "none"}, "notes_on_the_results": {"notes": ["The remaining notes are on the crystal's structure and ground state.", "At its size, the gap in r²SCAN is typically 20 to 40% too narrow, by our tests, and can be under half the real one."]}, "run_times": {"this_property": ["Our DFT code, r²SCAN single point with density of states (6 atoms, 240 k-points, 1,920-point k-mesh for the density of states): 27 s on 16 vCPUs (AMD EPYC)."]}}